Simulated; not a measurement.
{"formula": "Mg4BiSbN", "space_group": "Cmcm", "property": "optical response and colour of a metal", "method": {"name": "r²SCAN", "program": "dft", "known_error": "In our tests on 21 metals, its reflectance near 633 nm missed the measured one by 4 percentage points in the median, but by 19 to 28 in copper, TiN and AuAl₂, and in an earlier test by 38 in VN."}, "notes": ["The spectrum is that of independent particles, without local fields or spin–orbit coupling. The free electrons' damping isn't calculated, but taken as 0.1 eV. The transitions between bands are smeared by 0.1 eV, and their lifetimes, which would smooth peaks and dips, are left out.", "A reflectance is a flat surface's at normal incidence, and the colour is that of its mirror reflection in daylight. They and ε are means over polarisations. The film is free-standing and has that mean ε, and the sunlight is AM1.5G. The sphere is far smaller than the wavelength, and a value for a range is a mean over photon energy. The dip is the lowest clear local minimum from 390 to 750 nm, and its place is only rough.", "The lowest plasmon is taken as the first energy at which ε₁ rises through zero with an ε₂ under 2, or under 5 if that zero is sharp. The strongest peak of energy loss can lie far higher. Over 8 eV ε₁ often grazes zero, so the plasmon can be many eV wide, and another zero could have counted. Its energy hasn't been tested against measurement."], "structure": {"cell": {"a": 6.132, "b": 14.767, "c": 6.131}, "sites": [["Mg", "4c", 0, 0.1028, 0.25], ["Mg", "4c", 0, 0.3931, 0.25], ["Mg", "8d", 0.25, 0.25, 0], ["Bi", "4c", 0, 0.5935, 0.25], ["Sb", "4c", 0, 0.9012, 0.25], ["N", "4c", 0, 0.2489, 0.25]], "relaxed_in": "r²SCAN", "starting_structure": "a calculated one from the Alexandria database"}, "values": {"unscreened_plasma_energy_of_free_electrons_eV": 3.07, "least_unscreened_plasma_energy_over_polarisations_eV": 2.66, "polarisation_of_plasmon_and_onset": "along c", "lowest_plasmon_eV": 14.04, "interband_onset_eV": null, "reflectance_percent": {"450 nm": 35, "550 nm": 28, "633 nm": 21, "650 nm": 20}, "permittivity_at_633_nm": {"ε1": 6.1, "ε2": 2.9}, "dip_in_reflectance": {"wavelength_nm": 720, "reflectance_percent": 18}, "interband_ε2": {"0.5 eV": 33, "0.75 eV": 32, "1 eV": 12, "1.25 eV": 6.8, "1.5 eV": 3.6, "2 eV": 2.8, "3 eV": 9.5, "5 eV": 13}, "colour_CIELAB": {"L*": 59, "a*": -4, "b*": -11, "C*": 11}, "sunlight_absorbed_by_an_opaque_piece_percent": 59, "daylight_through_a_10_nm_film_percent": 60, "width_of_hyperbolic_range_eV": 0.0, "absorption_of_a_small_sphere_in_water_um2_per_um3": {"400 to 700 nm": 7.4, "700 to 1350 nm": 15}, "mean_interband_ε2_from_800_to_2500_nm": 16}, "ground_state": {"method": "r²SCAN", "program": "dft", "energy_above_hull_meV_per_atom": 90, "magnetic_order": "none"}, "notes_on_the_results": {"notes": ["The free electrons' plasma energy is 3.07 eV (3.2 along a, 2.7 along b and 3.3 along c). The plasmon is given for light polarised along c, where the crystal conducts best. That polarisation's ε₁ first rises through zero at 1.59 eV, but with an ε₂ of 3.8 that is too damped to count as a plasmon. With such a loss a zero counts only if its width is under a fifth of its energy, and this one's width is 0.40 eV. The lowest zero that is sharp, or has little loss, is the plasmon at 14.04 eV.", "Up to 8 eV, the mean ε₂ of the transitions between bands has a local peak of 18 at 3.5 eV. For light polarised along c, the ε₂ of the transitions between bands is already over 1 at 0.3 eV, the lowest energy that is looked at, so no onset is given. A clear window, in which it stays under 1 just above the plasmon, is looked for only where the plasmon lies under 5 eV.", "At 633 nm, depending on the polarisation, it reflects 20% along a, 25% along b and 20% along c, a contrast of 5 points.", "Between 0.5 and 5 eV, a small sphere of it in water absorbs with its most prominent peak at 1.47 eV, where its cross-section for each volume is 26 μm² per μm³ and ε is −2.4 + 4.7i for the polarisation that absorbs most. By 5 eV that cross-section has risen further, to 41. The sphere's plasmon needs ε₁ near −3.5 and a small ε₂.", "From 3.56 eV to 4.71 eV, ε₁ is negative for one polarisation and positive for another, and that is the widest of several such stretches. But to count as hyperbolic it has to be larger in size than ε₂ in both, and no such range is 0.05 eV wide. Within that stretch it comes nearest at 4.06 eV, where ε is 1.5 + 14i along a, −1.7 + 13i along b and 1.8 + 14i along c.", "The remaining notes are on the crystal's structure and ground state.", "Spin–orbit coupling takes the ground state's density of states at the Fermi level from 0.39 to 0.23 per eV per atom."]}, "run_times": {"this_property": ["r²SCAN single point with independent-particle optics (14 atoms, 200 k-points, 100-point k-mesh for the optics, 156 bands, k·p interpolation between the k-points): 62 s on 4 vCPUs (AMD EPYC)."]}}